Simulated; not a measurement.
{"material": "amorphous Al₆₄Si₂₄Zr₁₂ oxide", "family": "amorphous high-κ oxides", "design": {"base": "Al", "second": "Zr", "second_percent": 12, "third": "Si", "third_percent": 24, "fourth": null, "fourth_percent": 0, "nitrogen": 0}, "nominal_atomic_percent": {"Al": 23.88, "O": 62.69, "Si": 8.96, "Zr": 4.48}, "method": "One cell of this glass, which learned potentials quenched from the melt and DFT then relaxed. One cell's values scatter about the glass's. Springs kept the hot anions from pairing. So fast a quench leaves more disorder than a real glass has, and the composition may really crystallise or unmix. VASP then calculated the cells in r²SCAN+rVV10 at one k-point, without spin. A cell counts as relaxed if no force is over 0.15 eV/Å. A learned potential proposes how the ions follow a strain or a field, and directions in which it slides are pinned. That can leave one cell's modulus a fifth too high. The moduli are Voigt's averages, an upper bound. Neighbours are counted within 1.32 times the cation's usual distance to its three nearest anions, and their means are over the cations. The mean bond length averages each kind of bond's median. The formation energy is from the elements' crystals and molecules, whose runs had their own cutoff and k-meshes, with no correction. The electrons' responses are plain r²SCAN's. The spectrum is of independent electrons on a finer mesh, with the empty bands raised by HSE06's shift. Tauc's line is fitted where α is 30,000 to 200,000 per cm, and no gap is given where it ends well below the cells' lowest transitions. The index is at 633 nm, from ε∞ in a finite field, with that spectrum's dispersion.", "check_against_measurements": {"summary": "Against measurements on dense films and bulk glasses of oxides and oxynitrides, this method's mean error, and its root-mean-square error in a change, were: density 1% low and 5% (45 cases); Young's modulus 18% low and 21% (29 cases); index 1% high and 3% (34 cases); dielectric constant κ 3% low and 37% (76 cases); Tauc gap 13% low and 23% (31 cases, and 1 with no value). Over amorphous materials of all sorts, they were 1% high and 2% for 50 bond lengths, and 1% high and 13% for 53 coordination numbers. No formation energy or thermal conductivity was compared.", "properties": {"density": {"bar": "met", "least_change_taken_as_resolved": "12%"}, "Young's modulus": {"bar": "missed, with an error in a change of 21% (23% among films), against a bar of 11% and 64% for predicting no change", "least_change_taken_as_resolved": "26%"}, "refractive index": {"bar": "missed, with an error in a change of 4.1% among films, against a bar of 3.5% and 19% for predicting no change", "least_change_taken_as_resolved": "7%"}, "dielectric constant κ": {"bar": "missed, with an error in a change of 37% (45% among films), against a bar of 15% and 90% for predicting no change", "least_change_taken_as_resolved": "57%"}, "Tauc gap": {"bar": "missed, with an error in a change of 23%, against a bar of 9% and 39% for predicting no change", "least_change_taken_as_resolved": "26%"}, "mean bond length": {"bar": "missed, with an error in a change of 2.7% among films, against a bar of 2% and 22% for predicting no change", "least_change_taken_as_resolved": "4%"}, "mean coordination number": {"bar": "missed, with an error in a change of 13% (15% among films), against a bar of 10% and 69% for predicting no change", "least_change_taken_as_resolved": "17%"}}}, "atoms_in_the_cell": {"Al": 24, "O": 64, "Si": 9, "Zr": 5}, "density_g_per_cm3": 3.164, "youngs_modulus_gpa": 115.832, "mean_coordination": 4.474, "mean_bond_length_angstrom": 1.814, "formation_energy_ev_per_atom": -3.176, "static_dielectric_constant": 8.006, "refractive_index": 1.68, "tauc_gap_ev": 5.606, "bulk_modulus_gpa": 91.032, "shear_modulus_gpa": 44.968, "electronic_dielectric_constant": 2.773, "hse06_gap_between_levels_at_gamma_ev": 5.405, "failures": [], "structure_from_the_learned_potential": {"cubic_cell_side_angstrom": 10.781, "positions_angstrom": {"Al": [[1.646, 9.864, 3.864], [0.058, 7.336, 4.656], [6.013, 10.612, 7.761], [4.272, 8.86, 3.027], [7.392, 3.981, 9.991], [0.298, 0.353, 0.788], [5.477, 3.796, 1.099], [5.812, 0.104, 1.045], [0.33, 5.425, 2.609], [3.306, 4.332, 3.816], [4.137, 4.432, 9.539], [4.888, 7.426, 8.21], [0.889, 2.209, 3.27], [7.593, 2.69, 7.657], [2.051, 8.302, 6.497], [7.235, 1.245, 5.123], [4.457, 1.911, 7.566], [7.818, 4.964, 2.722], [1.753, 3.363, 8.168], [7.391, 9.652, 2.845], [0.365, 5.949, 7.494], [3.409, 5.577, 6.789], [9.519, 5.831, 0.394], [2.885, 0.278, 1.485]], "O": [[7.01, 6.571, 6.199], [0.518, 6.41, 9.184], [2.74, 9.587, 2.511], [9.254, 7.567, 0.417], [0.409, 5.289, 0.69], [6.179, 1.699, 7.743], [8.565, 5.293, 9.86], [4.493, 5.619, 8.256], [8.393, 2.518, 9.275], [4.274, 0.222, 8.137], [7.302, 9.949, 0.887], [6.59, 7.249, 9.071], [0.079, 3.68, 3.009], [8.304, 2.242, 6.137], [2.259, 2.885, 4.229], [1.294, 1.032, 2.099], [3.774, 1.188, 2.727], [4.329, 5.144, 0.622], [4.305, 9.054, 4.785], [8.217, 0.215, 3.958], [7.1, 10.193, 9.01], [2.458, 5.355, 2.585], [9.038, 8.16, 8.413], [10.072, 1.64, 0.286], [1.609, 8.371, 4.789], [0.185, 7.387, 2.673], [3.535, 3.039, 8.469], [0.262, 5.566, 4.497], [5.636, 3.559, 10.105], [5.587, 8.8, 7.138], [7.008, 6.253, 3.538], [5.888, 1.867, 1.488], [1.522, 2.297, 6.734], [0.231, 2.946, 8.939], [4.058, 8.343, 9.446], [10.058, 0.403, 8.781], [2.321, 4.55, 9.771], [3.844, 5.006, 5.259], [3.4, 7.344, 6.949], [4.657, 3.646, 2.758], [1.781, 4.942, 7.223], [9.732, 10.335, 6.041], [10.383, 1.701, 4.451], [1.664, 9.515, 7.788], [4.255, 10.713, 0.3], [8.302, 3.985, 4.101], [6.321, 10.706, 5.944], [7.122, 4.322, 8.077], [2.002, 0.399, 4.934], [4.007, 1.896, 5.919], [5.641, 9.969, 2.637], [10.425, 9.601, 1.047], [7.144, 4.306, 1.202], [0.43, 7.505, 6.669], [2.406, 6.828, 0.361], [9.673, 5.123, 6.939], [9.306, 5.525, 2.092], [6.073, 1.969, 4.145], [9.133, 7.393, 5.022], [6.842, 8.614, 4.579], [10.694, 10.004, 3.634], [1.822, 0.014, 10.725], [8.606, 8.495, 2.712], [4.288, 7.305, 2.26]], "Si": [[9.794, 0.161, 4.539], [9.94, 1.899, 9.498], [5.082, 2.038, 2.941], [7.587, 7.108, 4.753], [3.411, 6.221, 1.497], [1.452, 5.788, 10.328], [9.89, 8.303, 1.799], [5.677, 9.218, 5.566], [2.467, 1.81, 5.534]], "Zr": [[7.735, 8.657, 9.967], [3.105, 9.967, 9.373], [10.339, 9.556, 7.71], [8.013, 6.101, 7.821], [9.903, 3.828, 5.006]]}}, "structure_relaxed_by_dft": {"cubic_cell_side_angstrom": 10.77, "positions_angstrom": {"Al": [[1.639, 9.856, 3.853], [0.066, 7.326, 4.65], [6.019, 10.596, 7.753], [4.27, 8.863, 3.024], [7.376, 3.975, 9.973], [0.298, 0.347, 0.778], [5.468, 3.8, 1.097], [5.816, 0.114, 1.045], [0.327, 5.419, 2.611], [3.291, 4.334, 3.808], [4.125, 4.422, 9.531], [4.895, 7.411, 8.203], [0.882, 2.209, 3.256], [7.585, 2.694, 7.643], [2.06, 8.304, 6.482], [7.228, 1.253, 5.117], [4.451, 1.899, 7.569], [7.81, 4.946, 2.727], [1.744, 3.365, 8.164], [7.385, 9.648, 2.851], [0.372, 5.948, 7.481], [3.413, 5.573, 6.781], [9.495, 5.815, 0.405], [2.882, 0.283, 1.473]], "O": [[6.993, 6.569, 6.192], [0.519, 6.42, 9.167], [2.739, 9.583, 2.504], [9.236, 7.549, 0.422], [0.402, 5.289, 0.692], [6.176, 1.696, 7.725], [8.554, 5.282, 9.85], [4.488, 5.606, 8.249], [8.383, 2.515, 9.26], [4.281, 0.208, 8.132], [7.3, 9.936, 0.892], [6.587, 7.234, 9.059], [0.081, 3.68, 3.003], [8.308, 2.236, 6.134], [2.256, 2.884, 4.215], [1.287, 1.025, 2.093], [3.759, 1.197, 2.713], [4.32, 5.146, 0.616], [4.298, 9.053, 4.782], [8.205, 0.22, 3.951], [7.129, 10.175, 8.981], [2.453, 5.361, 2.578], [9.039, 8.124, 8.414], [10.033, 1.624, 0.303], [1.612, 8.362, 4.775], [0.186, 7.375, 2.676], [3.517, 3.017, 8.475], [0.275, 5.559, 4.499], [5.622, 3.556, 10.093], [5.587, 8.79, 7.135], [6.997, 6.243, 3.53], [5.882, 1.877, 1.484], [1.487, 2.332, 6.706], [0.238, 2.923, 8.945], [4.072, 8.318, 9.452], [10.042, 0.386, 8.787], [2.313, 4.547, 9.768], [3.841, 5.003, 5.249], [3.403, 7.339, 6.937], [4.639, 3.65, 2.752], [1.788, 4.942, 7.222], [9.717, 10.322, 6.037], [10.372, 1.696, 4.437], [1.672, 9.501, 7.783], [4.261, 10.694, 0.3], [8.297, 3.984, 4.114], [6.328, 10.693, 5.935], [7.11, 4.321, 8.065], [1.988, 0.398, 4.929], [3.987, 1.888, 5.926], [5.635, 9.972, 2.638], [10.429, 9.575, 1.027], [7.139, 4.304, 1.198], [0.436, 7.501, 6.656], [2.394, 6.838, 0.359], [9.674, 5.11, 6.937], [9.293, 5.522, 2.105], [6.057, 1.971, 4.145], [9.128, 7.384, 5.023], [6.839, 8.608, 4.566], [10.676, 9.985, 3.62], [1.822, 0.029, 10.701], [8.593, 8.485, 2.712], [4.295, 7.311, 2.248]], "Si": [[9.78, 0.156, 4.533], [9.92, 1.886, 9.498], [5.068, 2.042, 2.938], [7.58, 7.1, 4.745], [3.405, 6.23, 1.489], [1.442, 5.789, 10.317], [9.88, 8.292, 1.799], [5.676, 9.208, 5.563], [2.448, 1.816, 5.525]], "Zr": [[7.731, 8.642, 9.971], [3.112, 9.94, 9.371], [10.333, 9.528, 7.708], [8.011, 6.102, 7.814], [9.907, 3.816, 5.02]]}}, "run_times": ["melt and quench on the learned potential PET-MAD-S 1.6 (with VASP's single points, to correct its pressure), 6 runs (99 to 102 atoms): 3,832 to 7,801 s each on 4 vCPUs (AMD EPYC, Intel Xeon).", "r²SCAN+rVV10 relaxation in VASP, 6 runs (99 to 102 atoms): 264 to 394 s each on 16 vCPUs (AMD EPYC, Intel Xeon).", "r²SCAN response to a field in VASP, 4 runs (99 to 102 atoms): 1,006 to 1,600 s each on 16 vCPUs (AMD EPYC, Intel Xeon).", "r²SCAN+rVV10 force constants in VASP, 4 runs (99 to 102 atoms): 396 to 691 s each on 16 vCPUs (AMD EPYC, Intel Xeon).", "r²SCAN+rVV10 elastic constants in VASP, 6 runs (99 to 102 atoms): 562 to 1,299 s each on 16 vCPUs (AMD EPYC, Intel Xeon).", "HSE06 levels in VASP, 4 runs (99 to 102 atoms): 119 to 196 s each on 16 vCPUs (AMD EPYC).", "r²SCAN optical spectrum in VASP, 4 runs (99 to 102 atoms): 531 to 594 s each on 16 vCPUs (AMD EPYC, Intel Xeon)."]}